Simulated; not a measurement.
{"formula": "Ti3PtN", "space_group": "Cmcm", "property": "relaxed structure and formation energy", "method": {"name": "r²SCAN", "program": "dft", "known_error": "On compounds other than oxides and halides in our tests, it missed measured formation enthalpies by 0.06 eV per atom and volumes by 1.6% on average. Its competing phases and elements may have used any of our builds. Put on one zero, their energies agreed within 0.13 meV per atom in nine of ten, but about one magnetic run in fifty ended in another state."}, "notes": ["A learned potential took the relaxation's first steps, and DFT finished it. No distortion of lower symmetry was looked for, except any that an order of spins or orbitals brings, so the crystal may be unstable against one.", "The values with spin–orbit coupling rest on a further run, with no atom moved. All the others leave it out.", "The hull is built from a list of measured and predicted phases of these elements, in the same method. Most of those were relaxed by a learned potential and then loosely by DFT, which in a few left the potential's cell as it was.", "In our tests the cohesive energies of 22 transition metals missed by 0.4 eV per atom on average, and a compound carries its elements' errors in proportion.", "The states at the Fermi level are averaged over about 0.1 eV.", "A label such as Ti1 counts that element's sites, in the structure's order.", "The formation energy is relative to ω-Ti (lower in r²SCAN than its usual form), fcc Pt and N₂ molecules."], "values": {"formation_energy_eV_per_atom": -1.319, "energy_above_hull_meV_per_atom": 39, "cohesive_energy_eV_per_atom": 6.22, "band_gap_eV": 0.0, "states_at_fermi_level_per_eV_per_atom": 0.65, "unenhanced_sommerfeld_coefficient_mJ_per_K2_per_mol_of_atoms": 1.54, "density_g_per_cm3": 8.57, "volume_Å3_per_atom": 13.67, "magnetic_order": "none", "formation_energy_with_spin_orbit_eV_per_atom": -1.32, "band_gap_with_spin_orbit_eV": 0.0, "states_at_fermi_level_with_spin_orbit_per_eV_per_atom": 0.65, "dimensions_of_bonding": 3, "is_polar": false, "nearest_neighbours_Å": {"Ti–N": 2.08, "Ti–Pt": 2.64}, "neighbours": {"Ti1": "2 N at 2.12 Å (154° apart), 3 Pt (2 at 2.67 and 1 at 3.23 Å) and 10 Ti (4 at 2.90, 4 at 3.04 and 2 at 3.05 Å)", "Ti2": "2 N at 2.08 Å (94° apart), 3 Pt (2 at 2.64 and 1 at 2.81 Å) and 10 Ti at 2.84 to 3.30 Å", "Pt": "9 Ti (8 at 2.64 to 2.81 and 1 at 3.23 Å) and 2 Pt at 3.05 Å", "N": "6 Ti (4 at 2.08 and 2 at 2.12 Å) [NTi₆ octahedron, angles 86 to 94°]"}, "lowest_mixture_of_other_formulas": [{"formula": "Ti4Pt2N", "space_group": "Fd-3m", "share_of_atoms": 0.7, "formation_energy_eV_per_atom": -1.249, "structure_is_by_analogy": true}, {"formula": "Ti2N", "space_group": "P4_2/mnm", "share_of_atoms": 0.3, "formation_energy_eV_per_atom": -1.458, "structure_is_from": "the Materials Project"}], "energy_above_that_mixture_meV_per_atom": -7}, "structure": {"cell": {"a": 3.05, "b": 10.85, "c": 8.263}, "sites": [["Ti", "4c", 0, 0.0445, 0.25], ["Ti", "8f", 0, 0.375, 0.0503], ["Pt", "4c", 0, 0.747, 0.25], ["N", "4a", 0, 0, 0]], "relaxed_in": "r²SCAN", "before_relaxation": {"source": "a calculated one from the Alexandria database", "space_group": "Cmcm", "cell": {"a": 3.069, "b": 10.886, "c": 8.305}, "sites": [["Ti", "4c", 0, 0.0443, 0.25], ["Ti", "8f", 0, 0.3751, 0.0492], ["Pt", "4c", 0, 0.7475, 0.25], ["N", "4a", 0, 0, 0]]}}, "notes_on_the_results": {"notes": ["The crystal lies 39 meV per atom above another structure of this formula, one from Alexandria in space group R-3c. That structure has a formation energy of −1.358 eV per atom and 13.6 Å³ per atom, and is listed with 10 atoms in its primitive cell. On its own mesh of k-points, that structure's gap is zero in r²SCAN.", "No lower state came from starting with parallel or opposed spins. The first, coarse run had moments, which died in the relaxation."]}, "run_times": {"relaxation_and_ground_state": ["The learned potential PET-MAD, first guess at the structure, which DFT may not use (10 atoms): 12 s on 4 vCPUs (AMD EPYC).", "r²SCAN single point, 9 runs (10 atoms): from 9 s (288 k-points, light settings) to 65 s (288 k-points, spin-polarised, light settings) on 4 vCPUs (Intel Xeon), summing to 4.8 min.", "r²SCAN single point, 3 runs (spin-polarised, light settings): from 19 s (10 atoms, 288 k-points) to 27 s (20 atoms, 144 k-points) on 16 vCPUs (Intel Xeon), summing to 66 s.", "r²SCAN relaxation, 3 runs (10 atoms): from 17 s (648 k-points, 4 steps) to 58 s (288 k-points, spin-polarised, 6 steps) on 16 vCPUs (Intel Xeon), summing to 94 s.", "r²SCAN single point with band energies (10 atoms, 432 k-points, bands at 286 k-points): 5 s on 16 vCPUs (AMD EPYC).", "r²SCAN single point with density of states (10 atoms, 144 k-points, 1,152-point k-mesh for the density of states): 9 s on 16 vCPUs (Intel Xeon).", "r²SCAN+SOC single point with density of states (10 atoms, 144 k-points, 1,152-point k-mesh for the density of states): 29 s on 16 vCPUs (Intel Xeon).", "Together these used 74 vCPU-minutes."]}}